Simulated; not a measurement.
{"formula": "NaGdTiO4", "space_group": "P4/nmm", "property": "dielectric response", "method": {"name": "r²SCAN finite displacements for the vibrations and the Born charges, by forces and Berry phases, and HSE06 perturbation theory for the electronic permittivity, at 0 K, in its magnetic order", "program": "dft", "known_error": "In our tests of this method on magnetic insulators in which HSE06 gave a value, most of them with a U, the electronic permittivity was typically 5% from the measured one (12 crystals, whose mean errors reached 10%), and the static one typically 7% (15, many measured at room temperature, whose mean errors reached 21%)."}, "notes": ["The indices and the reflectance, at normal incidence, hold well below the gap and above the vibrations, and the polarisability is by Clausius and Mossotti's relation. A single permittivity is a mean over directions, and the single index and the reflectance follow from the mean electronic permittivity. The principal indices are listed lowest first, and the birefringence is their spread.", "Tensors have x along a and y in the plane of a and b, and a Born tensor is that of the atom at its site's listed position, with a row for each direction of the field. An element's sites are numbered in the structure's order.", "The listed frequencies are harmonic, at Γ and transverse, with each degenerate set given once. Stability away from Γ wasn't calculated.", "The remaining notes are on the crystal's structure and ground state.", "A real form can lie above another if it is made at high pressure or temperature. DFT can also misrank two forms, as r²SCAN puts rutile above anatase, and hcp Co above bcc.", "The gap in r²SCAN is typically 20 to 30% too narrow, by our tests.", "r²SCAN can choose the wrong magnetic order, or give one to a crystal that really has none."], "caution": "Some of these results are doubtful; see the notes after them.", "structure": {"origin_choice": 2, "cell": {"a": 3.7, "c": 12.826}, "sites": [["Na", "2c", 0.25, 0.25, 0.0828], ["Gd", "2c", 0.25, 0.25, 0.3939], ["Ti", "2c", 0.25, 0.25, 0.7678], ["O", "2c", 0.25, 0.25, 0.5672], ["O", "2c", 0.25, 0.25, 0.9044], ["O", "4f", 0.75, 0.25, 0.2709]], "relaxed_in": "r²SCAN", "starting_structure": "a calculated one from the Materials Project"}, "values": {"static_permittivity": 31.4, "electronic_permittivity": 3.92, "ionic_permittivity": 27.4, "refractive_index": 1.98, "principal_refractive_indices": [1.935, 2.001, 2.001], "birefringence": 0.066, "reflectance_below_the_gap": 0.108, "electronic_polarisability_Å3_per_formula_unit": 10.3, "static_permittivity_tensor": [[41.7, 0, 0], [0, 41.7, 0], [0, 0, 10.6]], "electronic_permittivity_tensor": [[4.0, 0, 0], [0, 4.0, 0], [0, 0, 3.74]], "born_charges_e": [{"site": "Na", "mean": 1.22, "tensor": [[1.07, 0, 0], [0, 1.07, 0], [0, 0, 1.53]]}, {"site": "Gd", "mean": 3.56, "tensor": [[3.61, 0, 0], [0, 3.61, 0], [0, 0, 3.46]]}, {"site": "Ti", "mean": 4.98, "tensor": [[5.49, 0, 0], [0, 5.49, 0], [0, 0, 3.96]]}, {"site": "O1", "mean": -2.4, "tensor": [[-2.38, 0, 0], [0, -2.38, 0], [0, 0, -2.45]]}, {"site": "O2", "mean": -1.98, "tensor": [[-1.2, 0, 0], [0, -1.2, 0], [0, 0, -3.55]]}, {"site": "O3", "mean": -2.69, "tensor": [[-2.06, 0, 0], [0, -4.54, 0], [0, 0, -1.47]]}], "infrared_active_frequencies_cm-1": [76, 103, 150, 170, 224, 245, 326, 480, 560, 650, 823], "permittivity_that_each_adds": [2.2, 17.1, 0.49, 0.73, 0.91, 0.01, 4.31, 0.6, 0.1, 0.85, 0.2], "other_optical_frequencies_cm-1": [51, 118, 140, 148, 220, 235, 239, 280, 305, 307, 329, 464, 533, 650, 899], "highest_polar_longitudinal_frequency_cm-1": 912}, "ground_state": {"method": "r²SCAN", "program": "dft", "energy_above_hull_meV_per_atom": 21, "magnetic_order": "antiferromagnetic"}, "notes_on_the_results": {"notes": ["Those differ slightly, which adds to the error of any difference between the runs, and can by itself fail a check.", "Perturbation theory here doesn't take r²SCAN with spin, so the electronic permittivity is HSE06's, on the same structure. The field's k-mesh was a little too coarse. So HSE06's response is corrected by half of the change that PBEsol shows from that mesh to a converged one, since HSE06's electronic permittivity changed by about that share in our tests. Uncorrected, the mean electronic permittivity is 3.88.", "Of the 27.4 that the ions add to the mean permittivity, 17.1 comes from the vibration at 103 cm⁻¹ (kinetic energy 48% O and 44% Na) and 4.31 from that at 326 cm⁻¹ (68% O and 31% Ti). The lowest vibration that adds 0.1 or more is at 76 cm⁻¹ (46% Na, 30% Gd and 20% O), and adds 2.20. The polar vibrations' mean frequency, weighted by what each adds and taken over inverse squares, is 114 cm⁻¹.", "The lowest optical vibration's kinetic energy is 83% Gd, and the highest one's 74% O and 26% Ti.", "The structure's symmetry forbids piezoelectricity.", "For comparison, the crystal was relaxed again and calculated wholly in PBEsol. Its volume there is 1.0% smaller. Its gap on the k-mesh is then 2.46 eV. That gives a mean electronic permittivity of 4.63 and a static one of 38.1, with the lowest vibration at 46 cm⁻¹. That relaxation, and any run in PBEsol with phonons or Berry phases, count in this record's times, but not in its values.", "The remaining notes are on the crystal's structure and ground state.", "Another structure of this formula, one from the Materials Project in space group Pbcm, lies 7 meV per atom below the crystal."]}, "run_times": {"this_property": ["r²SCAN finite-difference Γ-point phonons with their ground state (14 atoms, 50 k-points, spin-polarised): 1.8 min on 16 vCPUs (AMD EPYC).", "r²SCAN single point with Berry-phase polarisation, 18 runs (14 atoms, 72 k-points, spin-polarised): 29 to 54 s each on 4 vCPUs (Intel Xeon), summing to 12 min.", "r²SCAN single point with Berry-phase polarisation (14 atoms, 72 k-points, spin-polarised): 10 s on 16 vCPUs (AMD EPYC).", "HSE06 single point (14 atoms, 16 k-points, spin-polarised): 25 s on 16 vCPUs (Intel Xeon).", "HSE06 DFPT permittivity and Born charges with their ground state (14 atoms, 16 k-points, spin-polarised): 5.3 min on 16 vCPUs (Intel Xeon).", "PBEsol single point, 3 runs (14 atoms, spin-polarised): from 12 s (50 k-points) to 43 s (196 k-points) on 4 vCPUs, summing to 77 s.", "PBEsol single point with band energies, 4 runs (14 atoms, 196 k-points, spin-polarised): from 23 s (bands at 12 k-points) to 46 s (bands at 45 k-points) on 4 vCPUs, summing to 2.1 min.", "PBEsol DFPT permittivity and Born charges with their ground state (14 atoms, 16 k-points, spin-polarised): 97 s on 4 vCPUs (Intel Xeon).", "PBEsol DFPT permittivity and Born charges with their ground state (14 atoms, 100 k-points, further k-points of its own for the field's response, spin-polarised): 18 s on 16 vCPUs (AMD EPYC).", "PBEsol relaxation (14 atoms, 50 k-points, spin-polarised, 7 steps): 23 s on 4 vCPUs (AMD EPYC).", "PBEsol DFPT Γ-point phonons, permittivity and Born charges with their ground state (14 atoms, 100 k-points, further k-points of its own for the field's response, spin-polarised): 58 s on 16 vCPUs (AMD EPYC).", "PBEsol DFPT Γ-point phonons with their ground state (14 atoms, 324 k-points, spin-polarised): 3.8 min on 16 vCPUs (Intel Xeon).", "Together these used 4.5 vCPU-hours."]}}